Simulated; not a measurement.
{"formula": "Na3Th(PO4)(P2O7)", "space_group": "P-1", "property": "orbital make-up of the electronic states", "method": {"name": "r²SCAN, with Löwdin's projections of the states", "program": "our DFT code", "known_error": "In our tests on 61 crystals, our DFT code and VASP agreed within 0.05 eV on a centre and 1 point on a share nine times in ten, but another choice of orbitals often changes a share by 10 to 60% of itself, and typically moves a centre by 0.1 eV, or by 0.3 for an early metal's d and 0.7 for a metal's p."}, "notes": ["Our DFT code projects the states on free atoms' orbitals, made orthogonal by Löwdin's method, and our own script averages over energy, so counts and shares are approximate.", "A shell's centre is the mean energy of the middle 80% of its filled states, over all its element's atoms, and its marks are the means around their 10% and 90% points. Its count includes its share of the bonds, so a formally empty shell has one too.", "What a shell has below the lowest energy that is counted, as in the 2s bands of N, O and F, is left out, so its count can be short.", "Energies are from the valence-band top, and states are counted down to −12 eV. A shell may have gaps between its marks, so its centre is a mean and needn't be a level. Weight in a distant band can pull a mark far out, and the centre too.", "The shares of the highest filled and the lowest empty state are means over any states that are degenerate with them. Those within 0.3 eV can differ, since a flatter band nearby can outweigh that state.", "In reality the 5f states of Th are much changed by spin–orbit coupling and by correlation, which are left out, so their figures are only a rough guide.", "The rest of the states lies in shells that aren't named, such as most elements' outer s, or in no orbital, as between the atoms. Most metals' empty p shells aren't projected on, so their neighbours' counts and shares take in part of that weight.", "The d shell of Th is wide enough to take in part of the neighbours' states, so its weight in the filled states can be too high.", "The f shell of Th is empty in the free atom, so its count is mixed in from other states, and its weight in the filled states depends much on the projection.", "r²SCAN puts the empty f levels of Th too low, so their share of the lowest empty states can be too high.", "These states are calculated without spin–orbit coupling, which would split Th 5f and Th 6d.", "The remaining notes are on the crystal's structure and ground state.", "The gap in r²SCAN is typically 20 to 30% too narrow, by our tests."], "values": {"filled_shells": {"Th 6d": {"electrons_per_atom": 1.4, "centre_eV": -3.77, "lower_mark_eV": -6.5, "upper_mark_eV": -1.1}, "Th 5f": {"electrons_per_atom": 0.6, "centre_eV": -2.28, "lower_mark_eV": -5.5, "upper_mark_eV": -0.4}, "P 3p": {"electrons_per_atom": 1.1, "centre_eV": -4.73, "lower_mark_eV": -7.3, "upper_mark_eV": -2.4}, "O 2p": {"electrons_per_atom": 5.0, "centre_eV": -2.44, "lower_mark_eV": -5.7, "upper_mark_eV": -0.4}}, "shares_within_0.3_eV_of_the_valence_band_top_percent": {"O 2p": 97, "Th 5f": 1, "the rest": 2}, "shares_within_0.3_eV_of_the_conduction_band_bottom_percent": {"Th 5f": 93, "O 2p": 2, "Th 6d": 2, "P 3p": 1, "the rest": 2}, "shares_of_the_highest_filled_state_percent": {"O 2p": 97, "the rest": 2}, "shares_of_the_lowest_empty_state_percent": {"Th 5f": 93, "Th 6d": 2, "O 2p": 2, "the rest": 3}}, "structure": {"cell": {"a": 6.491, "b": 8.691, "c": 8.882, "alpha": 109.42, "beta": 93.3, "gamma": 103.71}, "sites": [["Na", "2i", 0.0972, 0.3209, 0.4363], ["Na", "2i", 0.1346, 0.5041, 0.8645], ["Na", "2i", 0.1931, 0.9085, 0.957], ["Th", "2i", 0.4255, 0.1655, 0.7114], ["P", "2i", 0.0943, 0.8837, 0.2953], ["P", "2i", 0.3546, 0.3623, 0.1294], ["P", "2i", 0.4022, 0.7213, 0.638], ["O", "2i", 0.0029, -0.0039, 0.7587], ["O", "2i", 0.093, 0.2382, 0.6659], ["O", "2i", 0.1228, 0.3583, 0.1066], ["O", "2i", 0.2008, 0.5986, 0.6473], ["O", "2i", 0.2081, 0.7801, 0.1656], ["O", "2i", 0.2723, 0.973, 0.4442], ["O", "2i", 0.3895, 0.3196, 0.2922], ["O", "2i", 0.4133, 0.2207, 0.9968], ["O", "2i", 0.413, 0.903, 0.7455], ["O", "2i", 0.4403, 0.7022, 0.4669], ["O", "2i", 0.4873, 0.4662, 0.8386]], "relaxed_in": "r²SCAN", "starting_structure": "a calculated one from the Materials Project"}, "ground_state": {"method": "r²SCAN", "program": "our DFT code", "energy_above_hull_meV_per_atom": 0, "magnetic_order": "none"}, "run_times": {"this_property": ["Our DFT code, r²SCAN single point with density of states (36 atoms, 48 k-points, 441-point k-mesh for the density of states): 2.1 min on 16 vCPUs (AMD EPYC)."]}}